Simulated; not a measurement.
{"formula": "MnNiPdAl", "space_group": "I-4m2", "property": "electric field gradients and quadrupole couplings", "method": {"name": "r²SCAN", "program": "our DFT code", "known_error": "In our tests on 74 crystals, none a known magnet or with a U, 83 quadrupole couplings lay typically 10% from the measured ones, but small ones can be far off, and in four salts with nearly degenerate d orbitals Fe's Mössbauer splittings were mostly 1.6 to 3 times too large."}, "notes": ["The gradients are for atoms at rest. Vzz is the tensor's principal value of largest size. A coupling is the size of eQVzz/h, for the isotope's tabulated quadrupole moment Q (Stone, IAEA, INDC(NDS)-0833, 2021).", "The gradient at Pd is what is left of large parts that cancel. In our repeats of gradients over 0.3 × 10²¹ V/m² that passed our other checks, our DFT code's and VASP's sizes differed by over a quarter at 3 of 36 sites of Pd and 12 of 55 of Pt.", "The gradient at Ni is less sure than the known error says. In our repeats of gradients over 0.3 × 10²¹ V/m² that passed our other checks, our DFT code's and VASP's sizes differed by over a quarter at 17 of 48 sites of Ni and 12 of 44 of Ir, against 4% of all others.", "The gradients are those of the magnetic state, whose order, uneven filling of the orbitals or slight distortion can give a site a gradient or an asymmetry that the structure's symmetry forbids. Where it makes a site's atoms differ, the largest is given. An NQR line leaves out the hyperfine field of that order, which would split it.", "The remaining notes are on the crystal's structure and ground state.", "r²SCAN can give a metal moments that are too large, or that the real one lacks, and can choose the wrong order."], "caution": "Some of these results are doubtful; see the notes after them.", "structure": {"cell": {"a": 4.023, "c": 6.589}, "sites": [["Mn", "2a", 0, 0, 0], ["Ni", "2c", 0, 0.5, 0.25], ["Pd", "2d", 0, 0.5, 0.75], ["Al", "2b", 0, 0, 0.5]], "relaxed_in": "r²SCAN", "starting_structure": "a calculated one from the Alexandria database"}, "values": {"sites": {"Mn": {"Vzz_1e21_V_per_m2": -0.25, "asymmetry": 0.0, "isotope": "55Mn", "quadrupole_coupling_size_MHz": 2.0, "highest_NQR_line_MHz": 0.6}, "Ni": {"Vzz_1e21_V_per_m2": -1.46, "asymmetry": 0.0, "isotope": "61Ni", "quadrupole_coupling_size_MHz": 5.71, "highest_NQR_line_MHz": 2.85}, "Pd": {"Vzz_1e21_V_per_m2": 1.13, "asymmetry": 0.0, "isotope": "105Pd", "quadrupole_coupling_size_MHz": 18.0, "highest_NQR_line_MHz": 5.39}, "Al": {"Vzz_1e21_V_per_m2": 0.03}}}, "ground_state": {"method": "r²SCAN", "program": "our DFT code", "energy_above_hull_meV_per_atom": 58, "magnetic_order": "ferromagnetic"}, "notes_on_the_results": {"notes": ["By Löwdin's projections, Al's p orbital along the axis of Vzz holds 0.92 electrons, and the two across it 0.90 each on average. These counts move charge from anions to cations, so they compare only between sites with like neighbours, and to about 0.03 electron. In our tests an imbalance of under 0.2 electron followed the gradient poorly.", "At Mn, Ni and Pd, a coarser mesh of k-points may change the gradient by up to a quarter, or by 0.04 × 10²¹ V/m² where it is small.", "At Al the asymmetry comes out as 0.00, with Vzz along c, and 27Al's coupling and highest NQR line as 0.113 and 0.034 MHz. Only Vzz is given as a value, and it shows only that the gradient is near zero, since in a metal so small a one may be mostly the k-mesh's noise."]}, "run_times": {"this_property": ["Our DFT code, r²SCAN single point with electric field gradients, 2 runs (4 atoms, spin-polarised): 87 s (20×20×20 k-mesh) and 2.5 min (19,200 k-points) on 16 vCPUs (Intel Xeon).", "Our DFT code, r²SCAN single point (4 atoms, 4,000 k-points, spin-polarised): 1.9 min on 4 vCPUs (Intel Xeon).", "Together these used 71 vCPU-minutes."]}}